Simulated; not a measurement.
{"series": "Ions by the loss of I from POₙI, in the gas", "what_changes": "the number of O ligands, n", "about": "These values are gathered from the members' own records, and the series may have further members that aren't given here. A pair of members is compared in the methods that have both. The methods disagree on it if two put it in opposite orders, each by more than any stated margin, and it's otherwise too close to tell if one is within that margin. Signs are counted likewise. A percentage is null where the mean size is within the margin. Agreement between methods doesn't show that they're right.", "quantities": [{"quantity": "the threshold at 0 K of dissociative attachment, with the electron on what is lost, in eV", "methods_and_checks": ["A threshold is the least energy that an electron has to bring for the parts at rest, with no barrier or resonance calculated, and a negative one means that the step gives out energy. Single points in PySCF, in a triple-zeta basis with diffuse functions (quadruple zeta for CCSD(T)), on ωB97X-D3(BJ) structures, with a shared spin–orbit shift and, unless the value is vertical, zero-point energy. A member may never have been made. Each ion has the lowest form that any start reached. Other isomers weren't searched for, and may lie lower. Thresholds of attachment aren't checked against measurements."], "members": [{"member": "e⁻ + PI → P + I⁻", "ωB97M-V": -0.8, "PBE0-D3(BJ)": -0.63, "r²SCAN-D4": -0.66, "B2GP-PLYP-D3(BJ)": -0.79, "CCSD(T)": -0.93}, {"member": "e⁻ + POI → PO + I⁻", "ωB97M-V": -0.67, "PBE0-D3(BJ)": -0.53, "r²SCAN-D4": -0.53, "B2GP-PLYP-D3(BJ)": -0.63, "CCSD(T)": -0.69}, {"member": "e⁻ + PO2I → PO2 + I⁻", "ωB97M-V": -0.82, "PBE0-D3(BJ)": -0.72, "r²SCAN-D4": -0.83, "B2GP-PLYP-D3(BJ)": -0.77, "CCSD(T)": -0.8}], "agreement": {"margin": 0.05, "all methods": {"on_each_member's_sign": {"agree": 3, "disagree": 0}, "on_each_pair's_order": {"agree": 2, "disagree": 1}}, "PBE0-D3(BJ) against ωB97M-V": {"on_each_member's_sign": {"agree": 3, "disagree": 0}, "on_each_pair's_order": {"agree": 2, "disagree": 0, "too_close_to_tell": 1}, "mean_difference": 0.137, "mean_absolute_difference_as_percent_of_the_mean_size": 17.9, "mean_absolute_difference_in_changes_between_members_as_percent_of_their_mean_size": 46.7}, "r²SCAN-D4 against ωB97M-V": {"on_each_member's_sign": {"agree": 3, "disagree": 0}, "on_each_pair's_order": {"agree": 2, "disagree": 0, "too_close_to_tell": 1}, "mean_difference": 0.09, "mean_absolute_difference_as_percent_of_the_mean_size": 12.7, "mean_absolute_difference_in_changes_between_members_as_percent_of_their_mean_size": 100.0}, "B2GP-PLYP-D3(BJ) against ωB97M-V": {"on_each_member's_sign": {"agree": 3, "disagree": 0}, "on_each_pair's_order": {"agree": 2, "disagree": 0, "too_close_to_tell": 1}, "mean_difference": 0.0333, "mean_absolute_difference_as_percent_of_the_mean_size": 4.4, "mean_absolute_difference_in_changes_between_members_as_percent_of_their_mean_size": 26.7}, "CCSD(T) against ωB97M-V": {"on_each_member's_sign": {"agree": 3, "disagree": 0}, "on_each_pair's_order": {"agree": 2, "disagree": 0, "too_close_to_tell": 1}, "mean_difference": -0.0433, "mean_absolute_difference_as_percent_of_the_mean_size": 7.4, "mean_absolute_difference_in_changes_between_members_as_percent_of_their_mean_size": 100.0}}}, {"quantity": "the threshold at 0 K of dissociative ionisation, in eV", "methods_and_checks": ["A threshold is the least energy that an electron has to bring for the parts at rest, with no barrier or resonance calculated, and a negative one means that the step gives out energy. Single points in PySCF, in a triple-zeta basis with diffuse functions (quadruple zeta for CCSD(T)), on ωB97X-D3(BJ) structures, with a shared spin–orbit shift and, unless the value is vertical, zero-point energy. A member may never have been made. Each ion has the lowest form that any start reached. Other isomers weren't searched for, and may lie lower. The check that follows covers only the members that are marked as within it. On 16 measured thresholds of dissociative ionisation (of halomethanes, three hydrides and three carbonyls), ωB97M-V is off by a mean of 0.25 eV (2.1%), which passes the limit of 3% that was set beforehand, as do its trends."], "members": [{"member": "e⁻ + PI → P⁺ + I + 2 e⁻", "ωB97M-V": 12.38, "PBE0-D3(BJ)": 12.85, "r²SCAN-D4": 12.96, "B2GP-PLYP-D3(BJ)": 12.47, "CCSD(T)": 12.5}, {"member": "e⁻ + POI → PO⁺ + I + 2 e⁻", "ωB97M-V": 10.55, "PBE0-D3(BJ)": 11.04, "r²SCAN-D4": 11.09, "B2GP-PLYP-D3(BJ)": 10.67, "CCSD(T)": 10.6}, {"member": "e⁻ + PO2I → PO2⁺ + I + 2 e⁻", "ωB97M-V": 12.91, "PBE0-D3(BJ)": 13.17, "r²SCAN-D4": 13.06, "B2GP-PLYP-D3(BJ)": 12.88, "CCSD(T)": 12.83}], "agreement": {"margin": 0.05, "all methods": {"on_each_member's_sign": {"agree": 3, "disagree": 0}, "on_each_pair's_order": {"agree": 3, "disagree": 0}}, "PBE0-D3(BJ) against ωB97M-V": {"on_each_member's_sign": {"agree": 3, "disagree": 0}, "on_each_pair's_order": {"agree": 3, "disagree": 0}, "mean_difference": 0.407, "mean_absolute_difference_as_percent_of_the_mean_size": 3.4, "mean_absolute_difference_in_changes_between_members_as_percent_of_their_mean_size": 9.7}, "r²SCAN-D4 against ωB97M-V": {"on_each_member's_sign": {"agree": 3, "disagree": 0}, "on_each_pair's_order": {"agree": 3, "disagree": 0}, "mean_difference": 0.423, "mean_absolute_difference_as_percent_of_the_mean_size": 3.5, "mean_absolute_difference_in_changes_between_members_as_percent_of_their_mean_size": 18.2}, "B2GP-PLYP-D3(BJ) against ωB97M-V": {"on_each_member's_sign": {"agree": 3, "disagree": 0}, "on_each_pair's_order": {"agree": 3, "disagree": 0}, "mean_difference": 0.06, "mean_absolute_difference_as_percent_of_the_mean_size": 0.7, "mean_absolute_difference_in_changes_between_members_as_percent_of_their_mean_size": 6.4}, "CCSD(T) against ωB97M-V": {"on_each_member's_sign": {"agree": 3, "disagree": 0}, "on_each_pair's_order": {"agree": 3, "disagree": 0}, "mean_difference": 0.03, "mean_absolute_difference_as_percent_of_the_mean_size": 0.7, "mean_absolute_difference_in_changes_between_members_as_percent_of_their_mean_size": 8.5}}}, {"quantity": "the threshold at 0 K of dissociative attachment, with the electron on what remains, in eV", "methods_and_checks": ["A threshold is the least energy that an electron has to bring for the parts at rest, with no barrier or resonance calculated, and a negative one means that the step gives out energy. Single points in PySCF, in a triple-zeta basis with diffuse functions (quadruple zeta for CCSD(T)), on ωB97X-D3(BJ) structures, with a shared spin–orbit shift and, unless the value is vertical, zero-point energy. A member may never have been made. Each ion has the lowest form that any start reached. Other isomers weren't searched for, and may lie lower. Thresholds of attachment aren't checked against measurements."], "members": [{"member": "e⁻ + PI → P⁻ + I", "ωB97M-V": 1.35, "PBE0-D3(BJ)": 1.57, "r²SCAN-D4": 1.57, "B2GP-PLYP-D3(BJ)": 1.46, "CCSD(T)": 1.33}, {"member": "e⁻ + POI → PO⁻ + I", "ωB97M-V": 1.21, "PBE0-D3(BJ)": 1.19, "r²SCAN-D4": 1.16, "B2GP-PLYP-D3(BJ)": 1.23, "CCSD(T)": 1.19}, {"member": "e⁻ + PO2I → PO2⁻ + I", "ωB97M-V": -1.32, "PBE0-D3(BJ)": -0.99, "r²SCAN-D4": -0.92, "B2GP-PLYP-D3(BJ)": -1.16, "CCSD(T)": -1.26}], "agreement": {"margin": 0.05, "all methods": {"on_each_member's_sign": {"agree": 3, "disagree": 0}, "on_each_pair's_order": {"agree": 3, "disagree": 0}}, "PBE0-D3(BJ) against ωB97M-V": {"on_each_member's_sign": {"agree": 3, "disagree": 0}, "on_each_pair's_order": {"agree": 3, "disagree": 0}, "mean_difference": 0.177, "mean_absolute_difference_as_percent_of_the_mean_size": 14.7, "mean_absolute_difference_in_changes_between_members_as_percent_of_their_mean_size": 13.1}, "r²SCAN-D4 against ωB97M-V": {"on_each_member's_sign": {"agree": 3, "disagree": 0}, "on_each_pair's_order": {"agree": 3, "disagree": 0}, "mean_difference": 0.19, "mean_absolute_difference_as_percent_of_the_mean_size": 17.3, "mean_absolute_difference_in_changes_between_members_as_percent_of_their_mean_size": 16.9}, "B2GP-PLYP-D3(BJ) against ωB97M-V": {"on_each_member's_sign": {"agree": 3, "disagree": 0}, "on_each_pair's_order": {"agree": 3, "disagree": 0}, "mean_difference": 0.0967, "mean_absolute_difference_as_percent_of_the_mean_size": 7.5, "mean_absolute_difference_in_changes_between_members_as_percent_of_their_mean_size": 5.2}, "CCSD(T) against ωB97M-V": {"on_each_member's_sign": {"agree": 3, "disagree": 0}, "on_each_pair's_order": {"agree": 3, "disagree": 0}, "mean_difference": 0.00667, "mean_absolute_difference_as_percent_of_the_mean_size": 2.6, "mean_absolute_difference_in_changes_between_members_as_percent_of_their_mean_size": 3.0}}}]}